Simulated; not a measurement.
{"series": "cyclo[C(CHCH)CHCHCHCHCH]* → cyclo[C(CHC)CHCHCHCHCH]* + H*, on the clean faces of conductors", "what_changes": "the face", "about": "These values are gathered from the members' own records, and the series may have further members that aren't given here. A pair of members is compared in the methods that have both. The methods disagree on it if two put it in opposite orders, each by more than any stated margin, and it's otherwise too close to tell if one is within that margin. Signs are counted likewise. A percentage is null where the mean size is within the margin. Agreement between methods doesn't show that they're right.", "quantities": [{"quantity": "the reaction's energy, in eV", "methods_and_checks": ["Plane-wave PAW DFT. rev-vdW-DF2 made the structures and vibrations, from starts that learned potentials proposed, and r²SCAN+rVV10, optB88-vdW and RPBE are single points on those structures. optB88-vdW is close kin to rev-vdW-DF2, so their agreement shows little, and RPBE has no dispersion, so it binds large fragments too weakly. A star marks what is adsorbed. Each fragment is alone in its cell on a clean face, where a film that grows is crowded and rough. Energies are electronic, with no zero-point energy unless they say so. Against 9 binding energies of H, O and small molecules on Ru, Rh and Ir, derived from measurements, the mean absolute error was 0.33 eV (29% of the mean size) in rev-vdW-DF2, 0.49 (43%) in r²SCAN+rVV10, 0.33 (29%) in optB88-vdW and 0.29 (25%) in RPBE. In rev-vdW-DF2, all of them were too strong. RPBE's error is mostly that of NH₃ and two alkanes, which it binds too weakly or not at all. In rev-vdW-DF2, 7 differences between them of over 0.2 eV (0.61 on average) were 25% off, and 100% had the right sign. So rev-vdW-DF2 missed our pass mark (0.2 eV and 25%, with differences under 50% off and 85% right in sign). Trends between faces are barely tested. No measured case had a halogen, a precursor or a large ligand, or was on Mo or a compound."], "members": [{"member": "Mo(111)", "rev-vdW-DF2": -0.57, "r²SCAN+rVV10": -0.56, "optB88-vdW": -0.59, "RPBE": -0.66}, {"member": "Ru(0001)", "rev-vdW-DF2": -0.26, "r²SCAN+rVV10": -0.31, "optB88-vdW": -0.21, "RPBE": -0.23}, {"member": "Ru(10-11)", "rev-vdW-DF2": -0.43, "r²SCAN+rVV10": -0.52, "optB88-vdW": -0.27, "RPBE": -0.34}, {"member": "Ru(10-15)", "rev-vdW-DF2": -0.49, "r²SCAN+rVV10": -0.52, "optB88-vdW": -0.43, "RPBE": -0.37}], "agreement": {"margin": 0.05, "all methods but RPBE": {"on_each_member's_sign": {"agree": 4, "disagree": 0}, "on_each_pair's_order": {"agree": 3, "disagree": 0, "too_close_to_tell": 3}}, "all methods": {"on_each_member's_sign": {"agree": 4, "disagree": 0}, "on_each_pair's_order": {"agree": 3, "disagree": 0, "too_close_to_tell": 3}}, "r²SCAN+rVV10 against rev-vdW-DF2": {"on_each_member's_sign": {"agree": 4, "disagree": 0}, "on_each_pair's_order": {"agree": 3, "disagree": 0, "too_close_to_tell": 3}, "mean_difference": -0.04, "mean_absolute_difference_as_percent_of_the_mean_size": 10.3, "mean_absolute_difference_in_changes_between_members_as_percent_of_their_mean_size": 32.3}, "optB88-vdW against rev-vdW-DF2": {"on_each_member's_sign": {"agree": 4, "disagree": 0}, "on_each_pair's_order": {"agree": 6, "disagree": 0}, "mean_difference": 0.0625, "mean_absolute_difference_as_percent_of_the_mean_size": 16.6, "mean_absolute_difference_in_changes_between_members_as_percent_of_their_mean_size": 55.6}, "RPBE against rev-vdW-DF2": {"on_each_member's_sign": {"agree": 4, "disagree": 0}, "on_each_pair's_order": {"agree": 5, "disagree": 0, "too_close_to_tell": 1}, "mean_difference": 0.0375, "mean_absolute_difference_as_percent_of_the_mean_size": 18.9, "mean_absolute_difference_in_changes_between_members_as_percent_of_their_mean_size": 69.7}}}, {"quantity": "the barrier, as the rise from the reactants to the highest of them, the top and the products, in eV", "methods_and_checks": ["Plane-wave PAW DFT. rev-vdW-DF2 made the structures and vibrations, from starts that learned potentials proposed, and r²SCAN+rVV10, optB88-vdW and RPBE are single points on those structures. optB88-vdW is close kin to rev-vdW-DF2, so their agreement shows little, and RPBE has no dispersion, so it binds large fragments too weakly. A star marks what is adsorbed. Each fragment is alone in its cell on a clean face, where a film that grows is crowded and rough. Energies are electronic, with no zero-point energy unless they say so. Against 15 barriers of small molecules on Ru, Rh, Ir and NiAl, derived from measurements (three are those of functionals that match molecular beams, one of them RPBE), the mean absolute error was 0.41 eV (46% of the mean size) in rev-vdW-DF2, 0.50 (55%) in r²SCAN+rVV10, 0.35 (39%) in optB88-vdW and 0.16 (18%) in RPBE. On average rev-vdW-DF2 put the 7 from the gas 0.56 eV (77%) too low, the 5 splittings on the surface 0.29 eV (31%) too low and the 3 recombinations 0.28 eV (22%) too high. In rev-vdW-DF2, 29 differences between them of over 0.2 eV (0.87 on average) were 58% off, and 86% had the right sign. So rev-vdW-DF2 missed our pass mark (0.2 eV and 25%, with differences under 50% off and 85% right in sign). RPBE met it. Trends between faces are barely tested. No measured case had a halogen, a precursor or a large ligand, or was on Mo or a silicide."], "members": [{"member": "Mo(111)", "rev-vdW-DF2": 0.4, "r²SCAN+rVV10": 0.5, "optB88-vdW": 0.43, "RPBE": 0.37}, {"member": "Ru(0001)", "rev-vdW-DF2": 0.35, "r²SCAN+rVV10": 0.35, "optB88-vdW": 0.39, "RPBE": 0.37}, {"member": "Ru(10-11)", "rev-vdW-DF2": 0.38, "r²SCAN+rVV10": 0.37, "optB88-vdW": 0.48, "RPBE": 0.47}, {"member": "Ru(10-15)", "rev-vdW-DF2": 0.38, "r²SCAN+rVV10": 0.42, "optB88-vdW": 0.46, "RPBE": 0.53}], "agreement": {"margin": 0.05, "all methods but RPBE": {"on_each_member's_sign": {"agree": 4, "disagree": 0}, "on_each_pair's_order": {"agree": 0, "disagree": 0, "too_close_to_tell": 6}}, "all methods": {"on_each_member's_sign": {"agree": 4, "disagree": 0}, "on_each_pair's_order": {"agree": 0, "disagree": 2, "too_close_to_tell": 4}}, "r²SCAN+rVV10 against rev-vdW-DF2": {"on_each_member's_sign": {"agree": 4, "disagree": 0}, "on_each_pair's_order": {"agree": 0, "disagree": 0, "too_close_to_tell": 6}, "mean_difference": 0.0325, "mean_absolute_difference_as_percent_of_the_mean_size": 9.9, "mean_absolute_difference_in_changes_between_members_as_percent_of_their_mean_size": null}, "optB88-vdW against rev-vdW-DF2": {"on_each_member's_sign": {"agree": 4, "disagree": 0}, "on_each_pair's_order": {"agree": 0, "disagree": 0, "too_close_to_tell": 6}, "mean_difference": 0.0625, "mean_absolute_difference_as_percent_of_the_mean_size": 16.6, "mean_absolute_difference_in_changes_between_members_as_percent_of_their_mean_size": null}, "RPBE against rev-vdW-DF2": {"on_each_member's_sign": {"agree": 4, "disagree": 0}, "on_each_pair's_order": {"agree": 0, "disagree": 0, "too_close_to_tell": 6}, "mean_difference": 0.0575, "mean_absolute_difference_as_percent_of_the_mean_size": 19.2, "mean_absolute_difference_in_changes_between_members_as_percent_of_their_mean_size": null}}}]}